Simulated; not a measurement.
{"formula": "Zr8C3N4", "space_group": "C2/m", "property": "relaxed structure and formation energy", "method": {"name": "r²SCAN", "program": "dft", "known_error": "On compounds other than oxides and halides in our tests, it missed measured formation enthalpies by 0.06 eV per atom and volumes by 1.6% on average. Its competing phases and elements may have used one too. Put on one zero, their energies agreed within 0.13 meV per atom in nine of ten, but about one magnetic run in fifty ended in another state."}, "notes": ["A learned potential took the relaxation's first steps, and DFT finished it. No distortion of lower symmetry was looked for, except any that an order of spins or orbitals brings, so the crystal may be unstable against one.", "The hull is built from a list of measured and predicted phases of these elements, in the same method. Most of those were relaxed by a learned potential and then loosely by DFT, which in a few left the potential's cell as it was.", "In our tests the cohesive energies of 22 transition metals missed by 0.4 eV per atom on average, and a compound carries its elements' errors in proportion.", "The states at the Fermi level are averaged over about 0.1 eV.", "A label such as Zr1 counts that element's sites, in the structure's order.", "The formation energy is relative to ω-Zr (lower in r²SCAN than its usual form), graphite and N₂ molecules.", "Our list of phases has no other structure of this formula, so none was compared."], "structure": {"cell": {"a": 9.271, "b": 9.289, "c": 6.561, "beta": 134.9}, "sites": [["Zr", "4g", 0, 0.2486, 0], ["Zr", "4h", 0, 0.2567, 0.5], ["Zr", "4i", 0.2567, 0, 0.0146], ["Zr", "4i", 0.2563, 0, 0.5006], ["C", "2a", 0, 0, 0], ["C", "4f", 0.25, 0.25, 0.5], ["N", "2b", 0, 0.5, 0], ["N", "2d", 0, 0.5, 0.5], ["N", "4e", 0.25, 0.25, 0]], "relaxed_in": "r²SCAN", "before_relaxation": {"source": "a calculated one from the Alexandria database", "space_group": "C2/m", "cell": {"a": 9.315, "b": 9.331, "c": 6.593, "beta": 134.91}, "sites": [["Zr", "4g", 0, 0.2486, 0], ["Zr", "4h", 0, 0.2563, 0.5], ["Zr", "4i", 0.2565, 0, 0.014], ["Zr", "4i", 0.2558, 0, 0.5], ["C", "2a", 0, 0, 0], ["C", "4f", 0.25, 0.25, 0.5], ["N", "2b", 0, 0.5, 0], ["N", "2d", 0, 0.5, 0.5], ["N", "4e", 0.25, 0.25, 0]]}}, "values": {"formation_energy_eV_per_atom": -1.492, "energy_above_hull_meV_per_atom": 24, "cohesive_energy_eV_per_atom": 7.33, "band_gap_eV": 0.0, "states_at_fermi_level_per_eV_per_atom": 0.18, "unenhanced_sommerfeld_coefficient_mJ_per_K2_per_mol_of_atoms": 0.41, "density_g_per_cm3": 6.82, "volume_Å3_per_atom": 13.34, "magnetic_order": "none", "dimensions_of_bonding": 3, "is_polar": false, "nearest_neighbours_Å": {"Zr–N": 2.26, "Zr–C": 2.31}, "neighbours": {"Zr1": "3 C (1 at 2.31 and 2 at 2.32 Å), 3 N (2 at 2.32 and 1 at 2.34 Å) and 12 Zr (2 at 3.27, 6 at 3.28 and 4 at 3.29 Å) [ZrC₃N₃ octahedron]", "Zr2": "3 N (1 at 2.26 and 2 at 2.32 Å), 2 C at 2.32 Å and 12 Zr at 3.19 to 3.38 Å", "Zr3": "4 N (1 at 2.26 and 3 at 2.32 Å), 1 C at 2.31 Å and 12 Zr at 3.19 to 3.38 Å", "Zr4": "2 N at 2.26 and 2.32 Å, 3 C (2 at 2.32 and 1 at 2.33 Å) and 12 Zr at 3.19 to 3.37 Å", "C1 and C2": "6 Zr at 2.31 to 2.33 Å", "N1 and N3": "6 Zr at 2.32 to 2.34 Å", "N2": "6 Zr at 2.26 Å"}, "lowest_mixture_of_other_formulas": [{"formula": "Zr6C3N2", "space_group": "C2/m", "share_of_atoms": 0.733, "formation_energy_eV_per_atom": -1.358, "structure_is_by_analogy": true}, {"formula": "ZrN", "space_group": "P6_3/mmc", "share_of_atoms": 0.267, "formation_energy_eV_per_atom": -1.953, "structure_is_from": "our own calculations"}], "energy_above_that_mixture_meV_per_atom": 24}, "notes_on_the_results": {"notes": ["The ZrN in the mixture lies 16 meV per atom below a measured form, which is in space group Fm-3m (COD 1538058).", "The relaxed crystal is itself among the listed phases, one from Alexandria.", "No lower state came from starting with parallel spins.", "Its electrons could fill whole bands, but these overlap the next by at least 0.82 eV."]}, "run_times": {"relaxation_and_ground_state": ["The learned potential PET-MAD, first guess at the structure, which DFT may not use (15 atoms): 9 s on 4 vCPUs (Intel Xeon).", "r²SCAN single point, 2 runs (15 atoms): 19 s (180 k-points, light settings) and 20 s (48 k-points, spin-polarised) on 4 vCPUs (AMD EPYC).", "r²SCAN single point, 3 runs (15 atoms): from 9 s (180 k-points, spin-polarised, light settings) to 16 s (432 k-points) on 16 vCPUs (AMD EPYC), summing to 34 s.", "r²SCAN relaxation, 2 runs (15 atoms): 12 s (192 k-points, 5 steps) and 20 s (432 k-points, 4 steps) on 16 vCPUs (AMD EPYC).", "r²SCAN single point with band energies (15 atoms, 6×6×6 k-mesh, bands at 282 k-points): 21 s on 16 vCPUs (AMD EPYC).", "Together these used 26 vCPU-minutes."]}}